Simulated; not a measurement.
{"formula": "MnNi3", "space_group": "I4/mmm", "property": "magnetocrystalline anisotropy and orbital moments", "method": {"name": "r²SCAN with spin–orbit coupling, in the projected form, by second variation, summed by tetrahedra", "program": "dft", "known_error": "On 20 ferromagnetic metals in our tests, given their measured structures and orders, it had the measured easy direction for 16 and the anisotropy constant within a factor of two for 10, but another order can reverse its sign. r²SCAN has no unique form for spins that can tilt. On 60 random magnets with small cells, in the DFT code but with smearing, older PAW data and coarser k-meshes, the spin–orbit part in its multicollinear form, which we trust less, differed from the projected form's by a median of 21%, and had the other sign for 6. In the projected form, second variation came within 10% of self-consistent runs for 56 of the 58 of those that had both."}, "notes": ["The anisotropy field is 2K/M, the magnetic hardness is √(K/μ₀M²), and the bound on the energy product is for a coercivity as large as that field.", "The anisotropy is for 0 K, and includes the dipolar energy. We haven't tested the orbital moments against measurements.", "An element's sites are numbered as they come in the structure.", "The remaining notes are on the crystal's structure and ground state.", "r²SCAN can give a metal moments that are too large, or that the real one lacks, and can choose the wrong order."], "caution": "The crystal's structure or ground state is in some doubt; see the notes after the results.", "structure": {"cell": {"a": 3.57, "c": 7.048}, "sites": [["Mn", "2a", 0, 0, 0], ["Ni", "2b", 0, 0, 0.5], ["Ni", "4d", 0, 0.5, 0.25]], "relaxed_in": "r²SCAN", "starting_structure": "a calculated one from the Alexandria database"}, "values": {"anisotropy_constant_MJ_per_m3": 1.28, "anisotropy_energy_meV_per_magnetic_atom": 0.09, "easy_axis": "c", "direction_is_clear_of_the_k_point_error": true, "anisotropy_field_T": 2.2, "magnetic_hardness_parameter": 0.86, "bound_on_the_energy_product_kJ_per_m3": 431, "spin_magnetisation_T": 1.47, "orbital_moments_μB": {"spins along c": {"Mn": 0.012, "Ni1": 0.061, "Ni2": 0.044}, "spins along a": {"Mn": 0.014, "Ni1": 0.054, "Ni2": 0.043}}}, "measured": ["Measured on Ni3Mn (L1_2, Pm-3m): magnetic anisotropy constant 0.03 MJ/m³.", "Measured on MnNi3 (Cu3Au(L1_2) type, ordered, Pm-3m): saturation magnetisation 1.09 T (extrapolated to 0 K, highest reported value).", "Measured on Ni3Mn (Cu3Au type, ordered, Pm-3m): saturation magnetisation 1.11 T (annealed near 400 C, low temperature, approximate).", "Measured on Ni3Mn (L1_2, Pm-3m): saturation magnetisation 1 T."], "ground_state": {"method": "r²SCAN", "program": "dft", "energy_above_hull_meV_per_atom": 71, "magnetic_order": "ferromagnetic", "kind_of_order_is_decided_in_this_method": false}, "notes_on_the_results": {"notes": ["Spin–orbit coupling is added to the collinear state by second variation. In r²SCAN the spin moments within atomic spheres are Mn 3.52, Ni1 0.89, Ni2 0.72 μB. The magnetic atoms are taken to be those of Mn, Ni1 and Ni2.", "The easy axis is c. Spins at right angles to it, along a, cost 0.090 meV per magnetic atom more, so K = 1.28 MJ/m³, to within about 0.07 from the k-points and how they are summed.", "In meV per magnetic atom, the energy along a less that along c is made of +0.085 from spin–orbit coupling in second variation with smearing, +0.009 from removing the smearing and −0.004 from the dipolar fields between the atoms (without a sample's shape). Half the change in each element's spin–orbit energy is Mn −0.021, Ni +0.104. That splits what two elements cause together equally between them, and would add up to the first part if second order were exact.", "Orbital moments are means over a site's atoms, projected on orthogonalised (Löwdin) atomic orbitals, in second variation, and positive where parallel to the atom's spin.", "The dipolar part is summed over the spin density of the run without spin–orbit coupling. It leaves out each atom's field on itself, taking an atom to be all the points that lie nearest to it.", "In its projected form, r²SCAN sees the spin density only along the direction that is being tested, so a tilt of the spins away from that direction has no exchange field.", "The finest k-mesh has 6,912 points. The directions' energies are summed on it by tetrahedra, which have no smearing but converge more slowly with the k-mesh. The density, the spin and orbital moments and the elements' shares have a Gaussian smearing of 0.1 eV. The PAW data and the cutoff, of 528 eV, are the defaults of the DFT code.", "The remaining notes are on the crystal's structure and ground state.", "The crystal lies 71 meV per atom above another structure of this formula, a measured one (COD 1523338) in space group Pm-3m.", "The magnetic order is undecided, since the lowest states are too close to rank with confidence."]}, "run_times": {"this_property": ["r²SCAN single point (4 atoms, 864 k-points, spin-polarised): 11 s on 4 vCPUs (Intel Xeon).", "NumPy and SciPy, dipolar sum over the spin density: 2 s on 4 vCPUs (Intel Xeon).", "r²SCAN single point with force-theorem magnetic anisotropy, continued from the converged state (4 atoms, 864 k-points, 6,912-point k-mesh for the non-self-consistent bands, spin-polarised): 80 s on 4 vCPUs (Intel Xeon).", "Together these used 6.2 vCPU-minutes."]}}